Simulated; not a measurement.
{"formula": "TaMo10", "space_group": "C2/m", "property": "optical response and colour of a metal", "method": {"name": "r²SCAN", "program": "dft", "known_error": "In our tests on 21 metals, its reflectance near 633 nm missed the measured one by 4 percentage points in the median, but by 19 to 28 in copper, TiN and AuAl₂, and in an earlier test by 38 in VN."}, "notes": ["The spectrum is that of independent particles, without local fields or spin–orbit coupling. The free electrons' damping isn't calculated, but taken as 0.1 eV. The transitions between bands are smeared by 0.1 eV, and their lifetimes, which would smooth peaks and dips, are left out.", "A reflectance is a flat surface's at normal incidence, and the colour is that of its mirror reflection in daylight. They and ε are means over polarisations. The film is free-standing and has that mean ε, and the sunlight is AM1.5G. The sphere is far smaller than the wavelength, and a value for a range is a mean over photon energy.", "The lowest plasmon is taken as the first energy at which ε₁ rises through zero with an ε₂ under 2, or under 5 if that zero is sharp. The strongest peak of energy loss can lie far higher. Over 8 eV ε₁ often grazes zero, so the plasmon can be many eV wide, and another zero could have counted. Its energy hasn't been tested against measurement."], "structure": {"cell": {"a": 13.049, "b": 4.474, "c": 6.889, "beta": 120.06}, "sites": [["Ta", "2a", 0, 0, 0], ["Mo", "4i", 0.0912, 0, 0.4566], ["Mo", "4i", 0.1829, 0, 0.908], ["Mo", "4i", 0.272, 0, 0.363], ["Mo", "4i", 0.3617, 0, 0.8162], ["Mo", "4i", 0.455, 0, 0.2729]], "relaxed_in": "r²SCAN", "starting_structure": "a guess, made by putting other elements into another crystal's structure, and relaxing or resizing it with learned potentials"}, "values": {"unscreened_plasma_energy_of_free_electrons_eV": 6.99, "least_unscreened_plasma_energy_over_polarisations_eV": 6.75, "polarisation_of_plasmon_and_onset": "none, as they are those of the mean ε", "lowest_plasmon_eV": 11.12, "interband_onset_eV": null, "reflectance_percent": {"450 nm": 59, "550 nm": 58, "633 nm": 61, "650 nm": 61}, "permittivity_at_633_nm": {"ε1": -0.95, "ε2": 31}, "interband_ε2": {"0.5 eV": 47, "0.75 eV": 24, "1 eV": 25, "1.25 eV": 26, "1.5 eV": 31, "2 eV": 30, "3 eV": 24, "5 eV": 20}, "plasmonic_quality_−ε1/ε2_at_633_nm": 0.03, "colour_CIELAB": {"L*": 81, "a*": 1, "b*": 0, "C*": 1}, "sunlight_absorbed_by_an_opaque_piece_percent": 34, "daylight_through_a_10_nm_film_percent": 14, "width_of_hyperbolic_range_eV": 0.0, "absorption_of_a_small_sphere_in_water_um2_per_um3": {"400 to 700 nm": 9.3, "700 to 1350 nm": 4.1}, "mean_interband_ε2_from_800_to_2500_nm": 28}, "ground_state": {"method": "r²SCAN", "program": "dft", "energy_above_hull_meV_per_atom": 4, "magnetic_order": "none"}, "notes_on_the_results": {"notes": ["The free electrons' plasma energy is 6.99 eV (7.3 along b, 6.9 nearly perpendicular to the bc plane and 6.8 at 7° from c). The mean ε₁ first rises through zero at 2.10 eV, but with an ε₂ of 29 that is too damped to count as a plasmon. The lowest zero that is sharp, or has little loss, is the plasmon at 11.12 eV.", "Up to 8 eV, the mean ε₂ of the transitions between bands has local peaks of 32 at 1.7 eV and 26 at 4.4 eV. It is already over 1 at 0.3 eV, the lowest energy that is looked at, so no onset is given. A clear window, in which it stays under 1 just above the plasmon, is looked for only where the plasmon lies under 5 eV.", "The absorption of a small sphere of it in water has no strong, clear peak between 0.5 and 5 eV, but rises to 22 μm² per μm³ by 5 eV. The sphere's plasmon needs ε₁ near −3.5 and a small ε₂.", "From 3.91 eV to 4.13 eV, ε₁ is negative for one polarisation and positive for another, and that is the widest of several such stretches. But to count as hyperbolic it has to be larger in size than ε₂ in both, and no such range is 0.05 eV wide. Within that stretch it comes nearest at 4.00 eV, where ε is −0.54 + 24i along b and 0.49 + 23i at 12° from c."]}, "run_times": {"this_property": ["r²SCAN single point with independent-particle optics (11 atoms, 384 k-points, 186 bands, k·p interpolation between the k-points): 2.6 min on 16 vCPUs (Intel Xeon)."]}}